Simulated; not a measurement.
{"formula": "Gd3Ga5O12", "space_group": "Ia-3d", "property": "relaxed structure and ground state", "method": {"name": "rVV10", "program": "VASP 6.6.1", "in_general": "The crystal is relaxed with density functional theory in VASP, a plane-wave PAW code, using rVV10, a nonlocal van der Waals functional, with spin. DFT starts from a learned potential's guess (PET-MAD or PET-OMat) where that lies near the starting structure, and from the starting structure too where the guess goes far. A few collinear magnetic orders are tried wherever a moment survives, and the relaxation keeps the starting symmetry unless such an order lowers it. All this is at 0 K, for perfectly ordered crystals, without zero-point energy, spin–orbit coupling or a Hubbard U. VASP gives the energies, forces and stresses, and our own optimiser moves the atoms and the cell, with the stress corrected for the finite cutoff."}, "structure": {"cell": {"a": 12.553}, "sites": [["Gd", "24c", 0.125, 0, 0.25], ["Ga", "16a", 0, 0, 0], ["Ga", "24d", 0.375, 0, 0.25], ["O", "96h", 0.028, 0.0552, 0.6497]], "relaxed_in": "rVV10", "starting_structure": "a measured one from the Crystallography Open Database", "before_relaxation": {"space_group": "Ia-3d", "cell": {"a": 12.383}, "sites": [["Gd", "24c", 0.125, 0, 0.25], ["Ga", "16a", 0, 0, 0], ["Ga", "24d", 0.375, 0, 0.25], ["O", "96h", 0.0289, 0.0542, 0.6494]]}}, "values": {"volume_Å3_per_atom": 12.36, "density_g_per_cm3": 6.8, "formation_energy_eV_per_atom": -2.668, "band_gap_eV": 2.91, "least_direct_gap_eV": 2.91, "magnetic_order": "antiferromagnetic", "net_spin_moment_μB_per_formula_unit": 0.0, "largest_atomic_spin_moment_μB": 6.83}, "measured": ["Measured at an unlisted temperature: a = 12.383 Å (Sawada, Journal of Solid State Chemistry, 1997; COD 9013458). The relaxed volume is 4.2% larger. In the measured cell, the relaxed fractional coordinates put every atom within 0.02 Å of its measured place."], "notes_on_the_results": {"notes": ["Relaxed Gd₃Ga₅O₁₂: space group Ia-3d, 80 atoms in the primitive cell, 12.36 Å³ per atom, 6.80 g/cm³", "Neighbours: Gd has 8 O (4 at 2.40 and 4 at 2.49 Å). Ga1 has 6 O at 2.03 Å [GaO₆ octahedron, angles 84 to 96°]. Ga2 has 4 O at 1.88 Å [GaO₄ tetrahedron, angles 99 to 115°]. O has 2 Ga at 1.88 and 2.03 Å (127° apart) and 2 Gd at 2.40 and 2.49 Å. The shortest Gd–Ga distance is 3.14 Å, Ga–Ga 3.51 Å and Gd–Gd 3.84 Å.", "Formation energy: −2.668 eV per atom, from hcp Gd (space group P6_3/mmc, antiferromagnetic in rVV10, unlike the real metal), α-Ga (space group Cmce) and O₂ molecules.", "Magnetism: antiferromagnetic, with no net moment. Spins are opposed in half of the Gd–Gd pairs at 3.84 Å. The spins form alternating (111) layers, 1.8 Å apart. The moments within atomic spheres, whose radii are about 0.4 of each atom's shortest bond and so grow with it, are Gd ±6.83 μB. A doubled cell would be over our limit of 80 atoms, so spins that are one cell apart were parallel in every start.", "This is the lowest state found from four collinear starts. On the structure relaxed from parallel spins, rougher runs with fewer k-points give the states these energies in meV per Gd, by the share of Gd–Gd pairs that are opposed: this order (half at 3.84 Å, half at 5.87 Å and none at 6.28 Å), −0.8; half at 3.84 Å, half at 5.87 Å and all at 6.28 Å, −0.7; none at 3.84 Å, all at 5.87 Å and all at 6.28 Å, −0.1; parallel, 0. With the full k-points, and relaxed only where that promised a gain, this state lies 0.7 meV per Gd below parallel spins. This order promised next to none, so its structure is the one to which the parallel start relaxed.", "Band gap (rVV10): 2.91 eV, direct, at Γ."]}, "run_times": {"this_calculation": ["The learned potential PET-OMat, first guess at the structure, which DFT may not use (80 atoms): 6 s on 4 vCPUs (AMD EPYC).", "VASP, rVV10 single point, 7 runs (80 atoms, spin-polarised): from 11 min (2×2×2 k-mesh, light settings) to 34 min (3×3×3 k-mesh) on 32 vCPUs, summing to 2.4 h.", "The learned potential PET-OMat, finite-difference Hessian to precondition DFT's relaxation (80 atoms): 6 s on 4 vCPUs (AMD EPYC).", "VASP, rVV10 relaxation (80 atoms, 2×2×2 k-mesh, spin-polarised, 3 steps): 53 min on 32 vCPUs (Intel Xeon).", "VASP, rVV10 single point with band energies (80 atoms, 3×3×3 k-mesh, bands at 16 k-points, spin-polarised): 98 min on 32 vCPUs (Intel Xeon).", "Together these used 159 vCPU-hours."]}}